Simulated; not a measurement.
{"material": "amorphous SiO₂/largely crystalline HfO₂ with an oxide layer of 50% Sr and 50% V", "family": "dipole layers between amorphous silica and largely crystalline hafnia", "design": {"dopant": "V", "codopant": "Sr", "share": 50}, "added_cations_1e14_per_cm2": {"Sr": 3.63, "V": 3.63}, "method": "Learned potentials made this structure. NEP89 quenched the two films, and PET-MAD relaxed them, and then, with every mass set to 25 u, melted the middle of the stack at 5000 K, held it at 3200 K for 4.5 ps, cooled it to 1400 K in 9 ps and then to 100 K, and relaxed it. r²SCAN at 500 eV (PAW, Γ point, dipole correction) then relaxed it for up to 12 steps, towards 0.12 eV/Å. Atoms tagged 0 stayed where the potentials put them, and those tagged 2 moved as one body. The undoped stacks' and crystalline oxides' values were calculated beforehand in the DFT code, with the same PAW files. A threshold shift is the vacuum step of a blank, which is the same stack with a layer of HfO₂, less this stack's.", "check_against_measurements": "This method missed its check: for six elements, differences between mean shifts were 0.32 V off, where 0.25 was allowed and predicting no change gives 0.44. That supports a large change's direction, and not its size. The other quantities are unchecked. Measured with Sr alone, in other stacks: the most negative of five caps of unknown dose (Kirsch et al., Applied Physics Letters, 2008), whose shifts were 0.25 to 0.6 V in size (Sivasubramani et al., VLSI Symposium 2007). No measured shift was compared for V.", "limits": "There is no silicon channel, gate metal or fixed charge, and the layer was put at the interface by hand. The potentials have no explicit long-range electrostatics. PET-MAD's energies favour large dipoles more than r²SCAN's do, so it probably exaggerates differences between layers. The slab's free faces can set its gap. The melt's height is fixed by an assumed volume for each oxide, which the added thickness mostly repeats.", "note": "This is one small glass. Its step scatters from glass to glass by 0.6 to 1.2 V, depending on the layer, so only the mean of many is a prediction. A state's shares are as the DFT code divides it among the atoms, and another division would give other shares.", "zero_of_the_shifts": "The blank only adds HfO₂ to HfO₂, which should shift nothing, yet its vacuum step lies 0.26 ± 0.05 V from that of the stack with no layer, for an unknown cause. So the zero of these shifts is unsure by about that much, and those from the blank were mostly more negative than the measured ones.", "threshold_shift_of_all_cells_V": {"mean": -0.648, "standard_error": 0.08, "cells": 126, "mean_from_the_stack_with_no_layer": -0.387}, "r2SCAN": {"vacuum_step_hafnia_less_silica_eV": -0.503, "slab_gap_eV": 2.153, "highest_filled_state_shares": {"Si": 0.0, "O": 0.96, "Hf": 0.04, "Sr": 0.0, "V": 0.0}, "lowest_empty_state_shares": {"Si": 0.0, "O": 0.22, "Hf": 0.02, "Sr": 0.01, "V": 0.76}, "threshold_shift_V": -1.275, "largest_force_left_eV_per_angstrom": 0.114, "dopants": {"Sr": {"effective_coordination_number": 4.81, "oxygen_bond_angstrom": 2.498, "share_of_its_oxygens_on_Si": 0.38, "share_of_its_oxygens_on_Hf": 0.48}, "V": {"effective_coordination_number": 4.01, "oxygen_bond_angstrom": 1.731, "share_of_its_oxygens_on_Si": 0.07, "share_of_its_oxygens_on_Hf": 0.67}}, "Si_O_Si_bridges": 47, "oxygens_on_one_Si": 3, "O_O_bonds": 0}, "structure_from_the_learned_potentials": {"cell_angstrom": [10.5, 10.5, 30.0], "elements": "Si O O Si O O O O O O O O O O Si O O O O Si O Si O Si O O O Si O O Si O Si Si O O O O O Si O O Si Si Si Si Si O O O O O O Si Si O O O Si Si Si Si O O O O O O Si Si O O O O O Hf O O Hf Hf O O O Hf Hf O Hf O Hf O O Hf O O O O O O O O O O Hf Hf O Hf O Hf Hf Hf O O Hf O O O O O O O O Hf O O O O O O Hf O O Hf O Hf Hf O Hf O Hf Hf Hf O O O O O O Sr O Sr O O O V O O O Sr O V O Sr O O V V", "tags": "0110000011001011011111110101001001100110111010111110011011000011000001101222211212122212221112222212212111211111211122111211212112221111222121221111111111111111111111", "positions_angstrom": [[5.218, 5.362, 8.158], [1.2, 5.993, 11.807], [8.029, 3.868, 9.402], [4.324, 3.213, 6.27], [1.137, 1.319, 6.085], [6.629, 0.207, 6.288], [0.399, 10.289, 8.24], [4.559, 6.758, 7.6], [2.502, 4.394, 10.042], [2.493, 0.793, 12.625], [2.836, 3.386, 5.628], [2.194, 7.564, 6.815], [0.967, 8.482, 10.081], [7.838, 1.337, 8.405], [1.509, 3.228, 9.475], [9.343, 5.988, 10.364], [4.456, 1.588, 6.398], [9.003, 9.194, 9.963], [6.035, 6.689, 11.981], [9.192, 1.5, 12.178], [5.374, 5.356, 9.771], [4.523, 9.726, 9.571], [3.938, 0.043, 10.83], [6.325, 2.446, 12.01], [0.028, 6.51, 5.667], [9.333, 10.404, 12.397], [10.154, 7.907, 7.82], [10.028, 6.234, 11.835], [5.563, 3.87, 5.393], [4.366, 4.037, 7.692], [1.617, 2.049, 12.112], [4.326, 9.26, 6.447], [7.028, 4.199, 6.095], [9.343, 4.807, 9.246], [9.873, 7.85, 12.184], [3.38, 8.829, 8.811], [7.637, 2.713, 6.304], [5.601, 8.612, 10.131], [5.188, 1.521, 12.615], [1.472, 2.885, 6.364], [3.745, 5.638, 11.901], [7.401, 8.839, 12.057], [5.941, 8.317, 11.689], [0.607, 7.782, 6.497], [2.358, 4.857, 11.586], [0.201, 0.11, 6.618], [8.925, 9.058, 11.578], [5.926, 4.066, 12.118], [0.097, 2.086, 12.716], [7.799, 2.247, 12.766], [4.772, 9.069, 12.545], [1.792, 2.91, 7.956], [9.182, 0.542, 6.307], [5.268, 5.395, 11.368], [7.884, 2.278, 9.664], [9.522, 5.233, 7.717], [6.481, 2.101, 10.454], [1.615, 1.971, 10.482], [10.381, 8.952, 9.053], [7.81, 1.194, 6.803], [5.103, 0.162, 6.84], [3.623, 8.076, 7.386], [0.052, 3.849, 9.669], [9.086, 1.75, 10.592], [5.194, 0.178, 8.447], [0.514, 9.245, 5.783], [6.644, 5.122, 7.39], [0.252, 3.848, 5.891], [9.777, 5.136, 6.129], [4.134, 0.26, 12.545], [2.21, 3.535, 12.51], [8.309, 4.967, 5.408], [10.288, 1.91, 20.563], [5.35, 8.508, 22.782], [5.351, 5.788, 22.597], [1.853, 7.043, 24.179], [1.852, 5.789, 22.597], [4.068, 0.062, 14.247], [9.122, 6.542, 20.557], [5.348, 1.788, 24.171], [7.107, 9.713, 21.005], [3.598, 0.494, 24.535], [3.344, 9.645, 16.637], [7.099, 9.625, 23.068], [0.1, 4.38, 23.085], [1.847, 3.263, 22.789], [8.77, 0.26, 20.303], [7.096, 2.935, 24.605], [8.846, 1.788, 24.173], [8.849, 3.266, 22.792], [10.439, 4.743, 20.955], [5.337, 5.529, 20.481], [6.892, 6.855, 20.315], [7.099, 8.189, 24.601], [1.843, 0.539, 22.584], [8.854, 5.794, 22.604], [8.846, 0.541, 22.584], [1.852, 8.51, 22.781], [8.818, 4.958, 16.146], [0.097, 2.934, 24.607], [5.348, 0.537, 22.583], [5.426, 8.264, 15.328], [3.599, 4.378, 23.078], [1.511, 0.811, 20.484], [3.734, 6.796, 20.314], [6.736, 8.625, 19.321], [3.601, 8.191, 24.6], [0.134, 8.844, 18.628], [7.958, 0.95, 17.07], [5.146, 3.028, 17.126], [0.568, 7.171, 20.022], [3.664, 4.335, 20.999], [5.35, 7.041, 24.18], [7.948, 7.262, 14.833], [0.14, 7.956, 16.988], [2.116, 4.979, 18.615], [7.096, 0.493, 24.54], [3.603, 5.746, 24.552], [6.352, 1.749, 16.25], [1.764, 10.052, 18.852], [6.108, 4.582, 16.12], [3.6, 9.626, 23.064], [8.853, 8.357, 19.564], [3.505, 0.213, 20.619], [7.1, 5.746, 24.558], [0.122, 9.861, 20.938], [8.85, 8.512, 22.79], [2.629, 8.156, 14.446], [2.066, 5.843, 20.469], [5.35, 3.262, 22.786], [0.108, 5.747, 24.561], [1.846, 1.788, 24.172], [8.793, 5.384, 19.029], [9.031, 3.407, 19.94], [7.289, 5.227, 17.595], [7.096, 7.343, 17.443], [0.101, 9.628, 23.066], [0.095, 0.493, 24.541], [8.852, 7.044, 24.186], [3.765, 10.284, 18.603], [7.099, 4.38, 23.083], [8.088, 3.174, 17.911], [3.597, 2.935, 24.601], [0.104, 8.19, 24.6], [4.71, 1.522, 18.389], [3.18, 3.221, 16.789], [7.753, 1.931, 20.263], [0.198, 6.459, 15.282], [0.79, 4.07, 16.227], [7.413, 4.939, 14.079], [9.377, 2.076, 15.88], [2.167, 2.327, 19.099], [4.873, 8.737, 18.81], [1.848, 3.49, 17.902], [5.641, 4.48, 18.675], [7.823, 9.742, 15.92], [9.492, 5.4, 13.053], [5.396, 2.0, 20.635], [7.142, 10.451, 18.568], [3.826, 9.114, 15.135], [10.477, 3.218, 18.301], [2.151, 8.427, 11.935], [7.093, 4.352, 21.017], [9.619, 0.17, 18.381], [9.719, 3.507, 16.688], [7.091, 8.213, 15.859]]}, "structure_after_r2SCAN": {"cell_angstrom": [10.5, 10.5, 30.0], "elements": "Si O O Si O O O O O O O O O O Si O O O O Si O Si O Si O O O Si O O Si O Si Si O O O O O Si O O Si Si Si Si Si O O O O O O Si Si O O O Si Si Si Si O O O O O O Si Si O O O O O Hf O O Hf Hf O O O Hf Hf O Hf O Hf O O Hf O O O O O O O O O O Hf Hf O Hf O Hf Hf Hf O O Hf O O O O O O O O Hf O O O O O O Hf O O Hf O Hf Hf O Hf O Hf Hf Hf O O O O O O Sr O Sr O O O V O O O Sr O V O Sr O O V V", "tags": "0110000011001011011111110101001001100110111010111110011011000011000001101222211212122212221112222212212111211111211122111211212112221111222121221111111111111111111111", "positions_angstrom": [[5.218, 5.362, 8.158], [1.172, 5.961, 11.836], [8.016, 3.858, 9.396], [4.324, 3.213, 6.27], [1.137, 1.319, 6.085], [6.629, 0.207, 6.288], [0.399, 10.289, 8.24], [4.559, 6.758, 7.6], [2.475, 4.4, 10.043], [2.486, 0.766, 12.611], [2.836, 3.386, 5.628], [2.194, 7.564, 6.815], [0.97, 8.493, 10.084], [7.838, 1.337, 8.405], [1.501, 3.22, 9.477], [9.336, 5.954, 10.383], [4.456, 1.588, 6.398], [9.0, 9.178, 9.953], [6.023, 6.686, 11.96], [9.19, 1.482, 12.173], [5.362, 5.341, 9.772], [4.522, 9.724, 9.572], [3.962, 0.054, 10.831], [6.313, 2.425, 12.011], [0.028, 6.51, 5.667], [9.338, 10.384, 12.384], [10.154, 7.907, 7.82], [9.998, 6.204, 11.868], [5.563, 3.87, 5.393], [4.366, 4.037, 7.692], [1.617, 2.03, 12.109], [4.326, 9.26, 6.447], [7.028, 4.199, 6.095], [9.337, 4.79, 9.247], [9.852, 7.828, 12.174], [3.38, 8.829, 8.811], [7.637, 2.713, 6.304], [5.599, 8.608, 10.12], [5.184, 1.504, 12.637], [1.472, 2.885, 6.364], [3.741, 5.61, 11.909], [7.385, 8.844, 12.038], [5.926, 8.309, 11.68], [0.607, 7.782, 6.497], [2.345, 4.846, 11.594], [0.201, 0.11, 6.618], [8.913, 9.04, 11.569], [5.923, 4.05, 12.117], [0.095, 2.072, 12.706], [7.792, 2.22, 12.761], [4.758, 9.052, 12.538], [1.792, 2.91, 7.956], [9.182, 0.542, 6.307], [5.264, 5.382, 11.373], [7.871, 2.271, 9.67], [9.522, 5.233, 7.717], [6.469, 2.081, 10.456], [1.617, 1.961, 10.477], [10.381, 8.952, 9.053], [7.81, 1.194, 6.803], [5.103, 0.162, 6.84], [3.623, 8.076, 7.386], [0.033, 3.815, 9.656], [9.075, 1.736, 10.591], [5.194, 0.178, 8.447], [0.514, 9.245, 5.783], [6.644, 5.122, 7.39], [0.252, 3.848, 5.891], [9.777, 5.136, 6.129], [4.134, 0.234, 12.555], [2.22, 3.511, 12.504], [8.309, 4.967, 5.408], [10.14, 1.855, 20.679], [5.163, 8.453, 22.906], [5.164, 5.734, 22.721], [1.666, 6.988, 24.303], [1.665, 5.735, 22.721], [4.028, 0.02, 14.251], [8.936, 6.483, 20.686], [5.161, 1.733, 24.294], [6.919, 9.663, 21.121], [3.411, 0.44, 24.659], [3.176, 9.754, 16.681], [6.912, 9.571, 23.191], [-0.087, 4.326, 23.209], [1.66, 3.208, 22.912], [8.596, 0.202, 20.424], [6.91, 2.88, 24.729], [8.66, 1.733, 24.297], [8.663, 3.211, 22.916], [10.246, 4.688, 21.082], [5.172, 5.464, 20.596], [6.695, 6.825, 20.475], [6.912, 8.135, 24.725], [1.656, 0.484, 22.708], [8.667, 5.739, 22.727], [8.66, 0.486, 22.708], [1.665, 8.455, 22.905], [8.733, 4.889, 16.26], [-0.089, 2.88, 24.73], [5.161, 0.482, 22.707], [5.243, 8.244, 15.469], [3.413, 4.323, 23.201], [1.335, 0.73, 20.603], [3.566, 6.738, 20.408], [6.557, 8.572, 19.451], [3.414, 8.136, 24.724], [-0.032, 8.76, 18.762], [7.828, 0.848, 17.186], [5.019, 2.958, 17.226], [0.393, 7.101, 20.142], [3.487, 4.285, 21.114], [5.164, 6.987, 24.304], [7.737, 7.153, 14.92], [0.007, 7.864, 17.123], [1.976, 4.888, 18.746], [6.91, 0.438, 24.664], [3.416, 5.692, 24.676], [6.225, 1.647, 16.373], [1.61, 9.943, 18.995], [6.019, 4.483, 16.182], [3.414, 9.571, 23.187], [8.664, 8.282, 19.659], [3.345, 0.19, 20.716], [6.914, 5.692, 24.681], [-0.059, 9.789, 21.056], [8.664, 8.458, 22.913], [2.505, 8.181, 14.509], [1.908, 5.788, 20.59], [5.163, 3.207, 22.91], [-0.079, 5.692, 24.684], [1.66, 1.733, 24.296], [8.6, 5.327, 19.164], [8.888, 3.345, 20.056], [7.159, 5.139, 17.682], [6.932, 7.262, 17.545], [-0.085, 9.573, 23.189], [-0.092, 0.438, 24.664], [8.666, 6.99, 24.31], [3.59, 10.266, 18.706], [6.913, 4.325, 23.206], [7.959, 3.114, 18.006], [3.411, 2.881, 24.725], [-0.082, 8.136, 24.723], [4.58, 1.485, 18.512], [3.058, 3.155, 16.886], [7.6, 1.882, 20.35], [0.116, 6.384, 15.425], [0.679, 3.972, 16.324], [7.381, 4.808, 14.182], [9.24, 1.99, 15.988], [2.024, 2.205, 19.168], [4.712, 8.728, 18.848], [1.723, 3.407, 18.006], [5.51, 4.43, 18.757], [7.682, 9.624, 16.052], [9.442, 5.398, 13.098], [5.247, 1.945, 20.761], [7.004, 10.391, 18.698], [3.688, 9.14, 15.223], [10.349, 3.168, 18.411], [2.068, 8.455, 12.02], [6.895, 4.29, 21.135], [9.476, 0.106, 18.5], [9.606, 3.416, 16.799], [6.919, 8.114, 15.975]]}, "run_times": ["melt and quench of 2 cells with the learned potential PET-MAD, 64 runs (166 atoms): 2,007 to 5,670 s each on 4 vCPUs (AMD EPYC, Intel Xeon).", "r²SCAN relaxation, 128 runs (166 atoms): 115 to 1,144 s each on 16 vCPUs (AMD EPYC, Intel Xeon).", "HSE06 single point, 4 runs (166 atoms): 723 to 1,045 s each on 16 vCPUs (AMD EPYC, Intel Xeon)."]}